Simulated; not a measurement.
{"series": "2 H at the O vacancy of amorphous SiO₂ in a stack of SiO₂ on strained Si₀.₅Ge₀.₅(001), by its depth at interface 1, strained Si₀.₅Ge₀.₅(001) under SiO₂", "what_changes": "its depth, and with it the local bonds and strain, which differ from site to site", "about": "These values are gathered from the members' own records, and the series may have further members that aren't given here. A pair of members is compared in the methods that have both. The methods disagree on it if two put it in opposite orders, each by more than any stated margin, and it's otherwise too close to tell if one is within that margin. Signs are counted likewise. A percentage is null where the mean size is within the margin. Agreement between methods doesn't show that they're right.", "quantities": [{"quantity": "the binding energy against the free atoms or radicals, in eV, with the Fermi level at mid-gap in Si₀.₅Ge₀.₅", "methods_and_checks": ["Plane-wave PAW DFT, with waves that fade out about a cutoff of 510 eV and end at 561, the one k-point (¼, ¼, ¼) and 0.01 eV of Gaussian smearing. The meta-GGA r²SCAN and the screened hybrid HSE06 each relaxed all the atoms, at a fixed lattice. The learned potential PET-MAD proposed the forms. Each defect is in its lowest held charge, and a group such as OH is whole unless a note says otherwise. A layer's band edges are calculated apart, in the same functional on a k-mesh, and lined up by the potential at its inner atoms. They are the bulk material's, and lack a thin layer's confinement, though a monolayer's are those of the lone sheet. A crystal's have r²SCAN's shift from spin–orbit coupling, which nothing else has, and a glass's lie in the tails of its bands. Against 10 measured activation energies of H₂'s reaction with dangling bonds and of the H's loss, with zero-point terms, HSE06 was 0.35 eV off on average (16% of their size). That missed our marks, but beat predicting no change between like cases. The others' mean misses were: HISS 0.36 eV (17%), r²SCAN 0.39 eV (18%). At the Si and Ge of a channel, its barriers counted from H₂ in the gas were on average 0.33 eV too low (21%), and its energies to free an H atom 0.48 eV too high (18%). Some of the measured barriers count from H₂ dissolved in the oxide, which could move that first error by 0.1 eV (6%) either way. Those are all in Si, SiGe, SiC or SiO₂, and no other material's, passivant's or step's energy was checked. r²SCAN's anharmonic X–H stretches were on average 2.6% from 12 measured ones, some of them on free surfaces. That failed our check, as it did no better between like cases than predicting no change. Against 10 measured levels of dangling bonds at Si and SiC under SiO₂, HSE06 was 0.58 eV off on average (28% of the gap). That failed our check, as it did no better between like cases than predicting no change. On Si its +1/0 levels were on average 0.31 eV too low (28%), and its 0/−1 levels 0.13 eV too high (12%). On SiC those of a C adatom over a second-layer C, which may not be the measured centre, were 2.01 eV too high (62%). Against 46 measured levels of main-group defects in bulk crystals, placed in the middle of such stacks' channels, HSE06 gave a value for 43, and was 0.13 eV off on average (7% of the gap). That missed our marks, but beat predicting no change between like cases. Against 24 measured levels of transition metals placed likewise, HSE06 was 0.18 eV off on average (13% of the gap). That passed our check. Against 9 measured levels in insulators, which are less surely assigned, HSE06 gave a value for 7, and was 0.54 eV off on average (8% of the insulator's calculated gap), mostly too low. That missed our marks, but beat predicting no change between like cases. Against 36 measured valence offsets at insulators, HSE06 was 0.73 eV off on average (36% of their size), mostly too low. That missed our marks, but beat predicting no change between like cases. HSE06's isotropic hyperfine couplings were a median of 22% from 9 measured ones. That missed our marks, but beat predicting no change between like cases. For SiO₂ on strained Si₀.₅Ge₀.₅(001), the HSE06 barrier for electrons from Si₀.₅Ge₀.₅ into amorphous SiO₂, as a mean over its interfaces, is 0.70 eV (23%) under one laboratory's measurement. On SiO₂ on strained Si₀.₅Ge₀.₅(001): The disorder of so small a cell leaves a built-in field of about 0.5 V/nm in the film, in HSE06, which shifts its levels with depth."], "members": [{"member": "at a depth of -0.3 Å (O208, which was bonded to two Si)", "HSE06": 4.99, "HISS": 5.19, "r²SCAN": 5.14}, {"member": "at a depth of 0.4 Å (O203, which was bonded to two Si)", "HSE06": 4.93, "HISS": 5.13, "r²SCAN": 5.16}, {"member": "at a depth of 1.8 Å (O200, which was bonded to two Si)", "HSE06": 5.19, "HISS": 5.5, "r²SCAN": 5.38}, {"member": "at a depth of 5.6 Å (O153, which was bonded to two Si)", "HSE06": 5.73, "HISS": 6.14, "r²SCAN": 5.86}], "agreement": {"margin": 0.05, "all methods": {"on_each_member's_sign": {"agree": 4, "disagree": 0}, "on_each_pair's_order": {"agree": 5, "disagree": 0, "too_close_to_tell": 1}}, "HISS against HSE06": {"on_each_member's_sign": {"agree": 4, "disagree": 0}, "on_each_pair's_order": {"agree": 6, "disagree": 0}, "mean_difference": 0.28, "mean_absolute_difference_as_percent_of_the_mean_size": 5.4, "mean_absolute_difference_in_changes_between_members_as_percent_of_their_mean_size": 28.5}, "r²SCAN against HSE06": {"on_each_member's_sign": {"agree": 4, "disagree": 0}, "on_each_pair's_order": {"agree": 5, "disagree": 0, "too_close_to_tell": 1}, "mean_difference": 0.175, "mean_absolute_difference_as_percent_of_the_mean_size": 3.4, "mean_absolute_difference_in_changes_between_members_as_percent_of_their_mean_size": 13.1}}}, {"quantity": "the energy that passivation takes up, in eV, with atoms exchanged with their elements and the Fermi level at mid-gap in Si₀.₅Ge₀.₅", "methods_and_checks": ["Plane-wave PAW DFT, with waves that fade out about a cutoff of 510 eV and end at 561, the one k-point (¼, ¼, ¼) and 0.01 eV of Gaussian smearing. The meta-GGA r²SCAN and the screened hybrid HSE06 each relaxed all the atoms, at a fixed lattice. The learned potential PET-MAD proposed the forms. Each defect is in its lowest held charge, and a group such as OH is whole unless a note says otherwise. A layer's band edges are calculated apart, in the same functional on a k-mesh, and lined up by the potential at its inner atoms. They are the bulk material's, and lack a thin layer's confinement, though a monolayer's are those of the lone sheet. A crystal's have r²SCAN's shift from spin–orbit coupling, which nothing else has, and a glass's lie in the tails of its bands. Against 10 measured activation energies of H₂'s reaction with dangling bonds and of the H's loss, with zero-point terms, HSE06 was 0.35 eV off on average (16% of their size). That missed our marks, but beat predicting no change between like cases. The others' mean misses were: HISS 0.36 eV (17%), r²SCAN 0.39 eV (18%). At the Si and Ge of a channel, its barriers counted from H₂ in the gas were on average 0.33 eV too low (21%), and its energies to free an H atom 0.48 eV too high (18%). Some of the measured barriers count from H₂ dissolved in the oxide, which could move that first error by 0.1 eV (6%) either way. Those are all in Si, SiGe, SiC or SiO₂, and no other material's, passivant's or step's energy was checked. r²SCAN's anharmonic X–H stretches were on average 2.6% from 12 measured ones, some of them on free surfaces. That failed our check, as it did no better between like cases than predicting no change. Against 10 measured levels of dangling bonds at Si and SiC under SiO₂, HSE06 was 0.58 eV off on average (28% of the gap). That failed our check, as it did no better between like cases than predicting no change. On Si its +1/0 levels were on average 0.31 eV too low (28%), and its 0/−1 levels 0.13 eV too high (12%). On SiC those of a C adatom over a second-layer C, which may not be the measured centre, were 2.01 eV too high (62%). Against 46 measured levels of main-group defects in bulk crystals, placed in the middle of such stacks' channels, HSE06 gave a value for 43, and was 0.13 eV off on average (7% of the gap). That missed our marks, but beat predicting no change between like cases. Against 24 measured levels of transition metals placed likewise, HSE06 was 0.18 eV off on average (13% of the gap). That passed our check. Against 9 measured levels in insulators, which are less surely assigned, HSE06 gave a value for 7, and was 0.54 eV off on average (8% of the insulator's calculated gap), mostly too low. That missed our marks, but beat predicting no change between like cases. Against 36 measured valence offsets at insulators, HSE06 was 0.73 eV off on average (36% of their size), mostly too low. That missed our marks, but beat predicting no change between like cases. HSE06's isotropic hyperfine couplings were a median of 22% from 9 measured ones. That missed our marks, but beat predicting no change between like cases. For SiO₂ on strained Si₀.₅Ge₀.₅(001), the HSE06 barrier for electrons from Si₀.₅Ge₀.₅ into amorphous SiO₂, as a mean over its interfaces, is 0.70 eV (23%) under one laboratory's measurement. On SiO₂ on strained Si₀.₅Ge₀.₅(001): The disorder of so small a cell leaves a built-in field of about 0.5 V/nm in the film, in HSE06, which shifts its levels with depth."], "members": [{"member": "at a depth of -0.3 Å (O208, which was bonded to two Si)", "HSE06": -0.46, "HISS": -0.66, "r²SCAN": -0.47}, {"member": "at a depth of 0.4 Å (O203, which was bonded to two Si)", "HSE06": -0.4, "HISS": -0.61, "r²SCAN": -0.49}, {"member": "at a depth of 1.8 Å (O200, which was bonded to two Si)", "HSE06": -0.66, "HISS": -0.98, "r²SCAN": -0.71}, {"member": "at a depth of 5.6 Å (O153, which was bonded to two Si)", "HSE06": -1.2, "HISS": -1.62, "r²SCAN": -1.19}], "agreement": {"margin": 0.05, "all methods": {"on_each_member's_sign": {"agree": 4, "disagree": 0}, "on_each_pair's_order": {"agree": 5, "disagree": 0, "too_close_to_tell": 1}}, "HISS against HSE06": {"on_each_member's_sign": {"agree": 4, "disagree": 0}, "on_each_pair's_order": {"agree": 5, "disagree": 0, "too_close_to_tell": 1}, "mean_difference": -0.288, "mean_absolute_difference_as_percent_of_the_mean_size": 42.3, "mean_absolute_difference_in_changes_between_members_as_percent_of_their_mean_size": 29.6}, "r²SCAN against HSE06": {"on_each_member's_sign": {"agree": 4, "disagree": 0}, "on_each_pair's_order": {"agree": 5, "disagree": 0, "too_close_to_tell": 1}, "mean_difference": -0.035, "mean_absolute_difference_as_percent_of_the_mean_size": 5.9, "mean_absolute_difference_in_changes_between_members_as_percent_of_their_mean_size": 13.1}}}, {"quantity": "the level +2/0 with the passivant, in eV over the valence edge of Si₀.₅Ge₀.₅", "methods_and_checks": ["Plane-wave PAW DFT, with waves that fade out about a cutoff of 510 eV and end at 561, the one k-point (¼, ¼, ¼) and 0.01 eV of Gaussian smearing. The meta-GGA r²SCAN and the screened hybrid HSE06 each relaxed all the atoms, at a fixed lattice. The learned potential PET-MAD proposed the forms. Each defect is in its lowest held charge, and a group such as OH is whole unless a note says otherwise. A layer's band edges are calculated apart, in the same functional on a k-mesh, and lined up by the potential at its inner atoms. They are the bulk material's, and lack a thin layer's confinement, though a monolayer's are those of the lone sheet. A crystal's have r²SCAN's shift from spin–orbit coupling, which nothing else has, and a glass's lie in the tails of its bands. Against 10 measured activation energies of H₂'s reaction with dangling bonds and of the H's loss, with zero-point terms, HSE06 was 0.35 eV off on average (16% of their size). That missed our marks, but beat predicting no change between like cases. The others' mean misses were: HISS 0.36 eV (17%), r²SCAN 0.39 eV (18%). At the Si and Ge of a channel, its barriers counted from H₂ in the gas were on average 0.33 eV too low (21%), and its energies to free an H atom 0.48 eV too high (18%). Some of the measured barriers count from H₂ dissolved in the oxide, which could move that first error by 0.1 eV (6%) either way. Those are all in Si, SiGe, SiC or SiO₂, and no other material's, passivant's or step's energy was checked. r²SCAN's anharmonic X–H stretches were on average 2.6% from 12 measured ones, some of them on free surfaces. That failed our check, as it did no better between like cases than predicting no change. Against 10 measured levels of dangling bonds at Si and SiC under SiO₂, HSE06 was 0.58 eV off on average (28% of the gap). That failed our check, as it did no better between like cases than predicting no change. On Si its +1/0 levels were on average 0.31 eV too low (28%), and its 0/−1 levels 0.13 eV too high (12%). On SiC those of a C adatom over a second-layer C, which may not be the measured centre, were 2.01 eV too high (62%). Against 46 measured levels of main-group defects in bulk crystals, placed in the middle of such stacks' channels, HSE06 gave a value for 43, and was 0.13 eV off on average (7% of the gap). That missed our marks, but beat predicting no change between like cases. Against 24 measured levels of transition metals placed likewise, HSE06 was 0.18 eV off on average (13% of the gap). That passed our check. Against 9 measured levels in insulators, which are less surely assigned, HSE06 gave a value for 7, and was 0.54 eV off on average (8% of the insulator's calculated gap), mostly too low. That missed our marks, but beat predicting no change between like cases. Against 36 measured valence offsets at insulators, HSE06 was 0.73 eV off on average (36% of their size), mostly too low. That missed our marks, but beat predicting no change between like cases. HSE06's isotropic hyperfine couplings were a median of 22% from 9 measured ones. That missed our marks, but beat predicting no change between like cases. For SiO₂ on strained Si₀.₅Ge₀.₅(001), the HSE06 barrier for electrons from Si₀.₅Ge₀.₅ into amorphous SiO₂, as a mean over its interfaces, is 0.70 eV (23%) under one laboratory's measurement. On SiO₂ on strained Si₀.₅Ge₀.₅(001): The disorder of so small a cell leaves a built-in field of about 0.5 V/nm in the film, in HSE06, which shifts its levels with depth."], "members": [{"member": "at a depth of -0.3 Å (O208, which was bonded to two Si)", "HSE06": -1.22, "HISS": -1.2, "TASK": -1.66, "r²SCAN": -1.4}, {"member": "at a depth of 0.4 Å (O203, which was bonded to two Si)", "HSE06": -0.9, "HISS": -0.85, "TASK": -1.34, "r²SCAN": -1.1}], "agreement": {"margin": 0.05, "HISS against HSE06": {"on_each_member's_sign": {"agree": 2, "disagree": 0}, "on_each_pair's_order": {"agree": 1, "disagree": 0}, "mean_difference": 0.035, "mean_absolute_difference_as_percent_of_the_mean_size": 3.3, "mean_absolute_difference_in_changes_between_members_as_percent_of_their_mean_size": 9.4}, "TASK against HSE06": {"on_each_member's_sign": {"agree": 2, "disagree": 0}, "on_each_pair's_order": {"agree": 1, "disagree": 0}, "mean_difference": -0.44, "mean_absolute_difference_as_percent_of_the_mean_size": 41.5, "mean_absolute_difference_in_changes_between_members_as_percent_of_their_mean_size": 0.0}, "r²SCAN against HSE06": {"on_each_member's_sign": {"agree": 2, "disagree": 0}, "on_each_pair's_order": {"agree": 1, "disagree": 0}, "mean_difference": -0.19, "mean_absolute_difference_as_percent_of_the_mean_size": 17.9, "mean_absolute_difference_in_changes_between_members_as_percent_of_their_mean_size": 6.3}}}]}